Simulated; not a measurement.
{"formula": "AgAsSeS", "space_group": "Pm", "property": "phonon spectrum", "method": {"name": "harmonic phonons by finite displacements in r²SCAN", "program": "The DFT code for the forces and phonopy 4.13 for the interpolation, with our own scripts for the force constants and sums", "known_error": "In our tests on crystals that r²SCAN makes metals without moments, the entropy at 298 K was typically 2% from the measured one and at worst 13% too low (13 crystals), the highest optical frequency at Γ, without any longitudinal shift, typically 4% and at worst 14% (14), and the zone's boundary wasn't tested."}, "notes": ["The force constants are from frozen waves at 8 distinct wavevectors, on a superlattice that is at least 7 Å across. The softest waves were calculated again with more k-points.", "The electrons are smeared by 0.15 eV, which weakens any anomaly that comes from the Fermi surface.", "The sums over the modes are given whether or not the crystal survives to each temperature, and leave out anharmonicity, thermal expansion and the electrons' part.", "The k-points can move a metal's low modes far: in our tests a denser mesh raised one by half in one metal, and made a large imaginary one real in another.", "An instability that the Fermi surface causes between the calculated wavevectors could be missed, as could a weak one to a uniform strain.", "The Debye temperature is that of a Debye spectrum with the same mean frequency, and can lie far from the usual one, which rests on the sound waves.", "Wavevectors q are in the reciprocal axes of the conventional cell.", "The remaining notes are on the crystal's structure and ground state.", "r²SCAN puts Cu's and Ag's filled d levels too high, so such a compound's gap is typically 0.6 to 1.1 eV too narrow, and can close."], "caution": "Some of these results are doubtful; see the notes after them.", "structure": {"cell": {"a": 3.994, "b": 3.764, "c": 5.938, "beta": 94.25}, "sites": [["Ag", "1a", 0, 0, 0], ["As", "1b", 0.5032, 0.5, 0.538], ["Se", "1a", 0.0914, 0, 0.4492], ["S", "1b", 0.5257, 0.5, 0.9071]], "relaxed_in": "r²SCAN", "starting_structure": "a calculated one from the Alexandria database"}, "values": {"has_imaginary_modes": false, "highest_frequency_cm-1": 412, "optical_frequencies_at_gamma_cm-1": [36, 39, 90, 127, 134, 157, 179, 208, 397], "frequencies_at_zone_boundary_cm-1": {"q = (0, 0, 1/2)": [20, 23, 46, 47, 69, 92, 119, 120, 166, 180, 214, 412], "q = (1/2, 0, 1/2)": [21, 39, 57, 69, 88, 103, 114, 124, 172, 205, 245, 385], "q = (1/2, 0, 0)": [22, 46, 70, 71, 86, 101, 113, 132, 173, 201, 242, 384], "q = (0, 1/2, 0)": [27, 44, 60, 61, 101, 117, 138, 141, 180, 196, 228, 379], "q = (0, 1/2, 1/2)": [29, 40, 56, 58, 99, 111, 133, 143, 176, 202, 229, 381], "q = (1/2, 1/2, 0)": [39, 46, 57, 81, 85, 98, 140, 142, 157, 195, 211, 374], "q = (1/2, 1/2, 1/2)": [39, 46, 65, 85, 90, 105, 133, 136, 157, 201, 217, 377]}, "dispersion_cm-1": {"(ζ, 0, 0)": {"ζ = 0": [0, 0, 0, 36, 39, 90, 127, 134, 157, 179, 208, 397], "ζ = 1/8*": [10, 16, 33, 43, 51, 90, 130, 135, 155, 182, 213, 395], "ζ = 1/4*": [23, 26, 56, 59, 74, 89, 126, 135, 159, 189, 226, 391], "ζ = 3/8*": [23, 40, 67, 69, 87, 94, 117, 133, 169, 197, 238, 386], "ζ = 1/2": [22, 46, 70, 71, 86, 101, 113, 132, 173, 201, 242, 384]}, "(0, ζ, 0)": {"ζ = 0": [0, 0, 0, 36, 39, 90, 127, 134, 157, 179, 208, 397], "ζ = 1/8": [17, 20, 34, 49, 58, 89, 129, 150, 176, 199, 206, 394], "ζ = 1/4*": [17, 27, 49, 65, 82, 107, 123, 156, 170, 189, 201, 388], "ζ = 3/8*": [23, 44, 56, 67, 89, 116, 134, 149, 178, 191, 219, 382], "ζ = 1/2": [27, 44, 60, 61, 101, 117, 138, 141, 180, 196, 228, 379]}, "(0, 0, ζ)": {"ζ = 0": [0, 0, 0, 36, 39, 90, 127, 134, 157, 179, 208, 397], "ζ = 1/8*": [8, 10, 24, 37, 40, 90, 125, 132, 159, 179, 209, 399], "ζ = 1/4*": [16, 16, 41, 41, 47, 92, 123, 128, 162, 179, 211, 404], "ζ = 3/8*": [19, 21, 44, 45, 63, 92, 120, 122, 164, 180, 213, 410], "ζ = 1/2": [20, 23, 46, 47, 69, 92, 119, 120, 166, 180, 214, 412]}}, "density_of_states": {"bin_width_cm-1": 25, "percent_of_modes": [3, 15, 14, 13, 8, 10, 9, 10, 7, 2, 0, 0, 0, 0, 0, 8, 1]}, "mean_frequency_cm-1": 135, "mean_frequency_by_element_cm-1": {"Ag": 59, "As": 151, "Se": 125, "S": 204}, "debye_temperature_of_the_mean_frequency_K": 259, "widest_gap_cm-1": 129, "branch_groups": [{"branches": 11, "range_cm-1": [0, 245], "kinetic_energy_percent": {"Ag": 27, "Se": 27, "As": 25, "S": 21}}, {"branches": 1, "range_cm-1": [374, 412], "kinetic_energy_percent": {"S": 73, "As": 27}}], "zero_point_energy_meV_per_atom": 25.1, "vibrational_free_energy_meV_per_atom": {"50 K": 23, "100 K": 16, "200 K": -12, "298 K": -51, "600 K": -213, "1000 K": -488}, "vibrational_entropy_J_per_K_mol_atoms": {"50 K": 8.6, "100 K": 19.0, "200 K": 33.3, "298 K": 42.6, "600 K": 59.6, "1000 K": 72.2}, "isochoric_heat_capacity_J_per_K_mol_atoms": {"50 K": 11.5, "100 K": 18.2, "200 K": 22.5, "298 K": 23.7, "600 K": 24.6, "1000 K": 24.8}, "isochoric_specific_heat_at_298_K_J_per_g_K": 0.323, "mean_on_site_force_constant_N_per_m": {"Ag": 29, "As": 139, "Se": 85, "S": 103}, "rms_displacement_along_one_axis_at_298_K_Å": null, "rms_displacement_along_one_axis_at_0_K_Å": null, "rms_displacement_by_axis_at_298_K_Å": null}, "ground_state": {"method": "r²SCAN", "program": "dft", "energy_above_hull_meV_per_atom": 23, "magnetic_order": "none"}, "notes_on_the_results": {"notes": ["No mode is imaginary at the wavevectors that were calculated. Between them the interpolation dips to 12i cm⁻¹ in a few modes, which is probably its own error. Calculated directly at q = (0, 1/8, 0), where it gave 11i, the lowest mode is 17 cm⁻¹.", "The zone's boundary is listed only where a wave doubles the cell. The softest mode there has 74% of its kinetic energy on Ag and 12% on As, and moves the atoms mostly along b. Ag moves furthest.", "The displacements are unsettled and may be far off, and the sums at 50 to 200 K are less sure than the rest, since they rest on the longest waves, which the interpolation makes too soft.", "It's calculated as a metal, without LO–TO splitting, so if the real crystal has a gap, the top of each band of modes may be too low.", "The dispersion's lines are in the reciprocal axes of the conventional cell, and run from Γ up to the wave that doubles the primitive cell. A point with * is interpolated, which is least sure for the lowest branches, and can make a real mode imaginary. On a superlattice under 10 Å across, a low mode with * can be off by half or more, as one was in our test of HfVGe. Here the interpolation may well make the lowest modes too soft."]}, "run_times": {"this_property": ["r²SCAN single point (4 atoms, 1,536 k-points): 63 s on 4 vCPUs (AMD EPYC).", "r²SCAN single point, 107 runs: from 18 s (4 atoms, 1,536 k-points) to 5.1 min (32 atoms, 192 k-points) on 16 vCPUs, summing to 1.8 h.", "phonopy, phonon spectrum and thermal properties from given force constants (4 atoms): 2 s on 4 vCPUs (AMD EPYC).", "phonopy, phonon density of states from given force constants (4 atoms): 2 s on 4 vCPUs (AMD EPYC).", "phonopy, phonon dispersion from given force constants (4 atoms): 2 s on 4 vCPUs (AMD EPYC).", "Together these used 29 vCPU-hours."]}}